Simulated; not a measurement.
{"formula": "PbMnO(BO3)", "space_group": "Pnma", "property": "band gap and magnetic moments under pressure", "method": {"name": "r²SCAN+U (U = 1.7 eV on Mn), from cells of slightly less and more volume with the shape and atoms relaxed, at 0 K", "program": "dft", "known_error": "In our tests of r²SCAN on nine mostly stiff crystals without moments, the gap's dE/d ln V was on average 1.0 eV from the measured one and its dE/dP 7 meV per GPa, though a soft crystal's error per GPa can be many times that, and those tests say nothing of a magnet's slopes."}, "notes": ["The slopes leave out spin–orbit coupling, which can change them.", "The remaining notes are on the crystal's structure and ground state.", "In our tests on oxides, the gap in r²SCAN with a U missed measured ones by 0.5 eV on average, and was about as often too wide as too narrow.", "r²SCAN+U can choose the wrong magnetic order, or give one to a crystal that really has none."], "structure": {"cell": {"a": 6.81, "b": 5.972, "c": 8.599}, "sites": [["Pb", "4c", 0.0449, 0.25, 0.3523], ["Mn", "4a", 0, 0, 0], ["B", "4c", 0.2937, 0.25, 0.7628], ["O", "4c", 0.2136, 0.25, 0.9072], ["O", "4c", 0.3936, 0.25, 0.3957], ["O", "8d", 0.1631, 0.5484, 0.1889]], "relaxed_in": "r²SCAN+U (U = 1.7 eV on Mn)", "starting_structure": "a measured one from the Crystallography Open Database"}, "values": {"gap_slope_with_pressure_meV_per_GPa": 27.0, "gap_slope_with_log_volume_eV": -1.33, "least_direct_gap_slope_with_log_volume_eV": -2.84, "log_moment_slope_with_log_volume": 0.08, "hydrostatic_bulk_modulus_GPa": 49.5}, "ground_state": {"method": "r²SCAN+U", "program": "dft", "energy_above_hull_meV_per_atom": 0, "band_gap_eV": 0.88, "band_gap_with_spin_orbit_eV": 0.84, "magnetic_order": "ferromagnetic"}, "notes_on_the_results": {"notes": ["With 2% less and more volume (steps of 0.02 in ln V), and the shape and atoms relaxed, in the same magnetic order, the pressure changes by +1.10 and −0.88 GPa, which is a bulk modulus of 49.5 GPa. Each 1% of volume changes a by 1.15%, b by 0.19% and c by −0.34%.", "The r²SCAN+U gap changes by +30 meV when squeezed and by −23 meV when stretched, so dE/d ln V is −1.33 eV and dE/dP is 27.0 meV per GPa.", "The least direct gap changes by +62 meV when squeezed and by −52 meV when stretched, so its dE/d ln V is −2.84 eV and its dE/dP is 57.4 meV per GPa.", "The integral of the spin density's size, which is 0.60 μB per atom, changes by −0.16% when squeezed and by +0.15% when stretched, so d ln m/d ln V is 0.08. The net moment doesn't change.", "The remaining notes are on the crystal's structure and ground state.", "The gap depends on the magnetic order: on the k-points of the final runs in r²SCAN+U, an order with opposed spins at +3.9 meV per Mn has a gap about 0.4 eV wider than the given order's."]}, "run_times": {"this_property": ["r²SCAN+U relaxation in a fixed cell, 6 runs (28 atoms, 120 k-points, spin-polarised): from 35 s (2 steps) to 66 s (5 steps) on 16 vCPUs (AMD EPYC), summing to 5.3 min.", "r²SCAN+U single point with band energies, 3 runs (28 atoms, 120 k-points, bands at 49 k-points, spin-polarised): 30 to 35 s each on 16 vCPUs (AMD EPYC), summing to 95 s.", "Together these used 1.8 vCPU-hours."]}}